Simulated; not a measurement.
{"title": "As in place of Sb, by its depth in AlSb(110)", "sort": "surface segregation", "process": "epitaxy on AlSb from the vapour, or its doping, pretreatment or contamination", "equation": "As (deep) + Sb (shallow) → As (shallow) + Sb (deep)", "surface": "AlSb(110): unreconstructed, and the face of cleavage rather than the usual one of growth. It is clean.", "series": [{"series": "surface segregation, as the crystal changes (dopant: As; its sublattice: anion sites; face: (110); cover: none)", "what_changes": "the crystal", "here": "AlSb"}, {"series": "surface segregation, as the dopant changes (its sublattice: anion sites; crystal: AlSb; face: (110); cover: none)", "what_changes": "the dopant", "here": "As"}], "method": {"slab": "The slab has 9 atomic layers, and was built at the bulk's r²SCAN+rVV10 lattice constants. Its lowest layer is held, as is the underside's ending of H. The top's reconstruction and cover were chosen, and weren't tested against others. The dopant was relaxed from the lattice's sites. No other form, such as an interstitial, was searched for. For this record DFT relaxed all but the 24 held atoms of the slab's 120 (Al₅₄Sb₅₃AsH₁₂), in a periodic cell of 13.06 by 12.32 Å at 90° (1.61 nm²) that is 32.5 Å high.", "dft": "Plane-wave PAW DFT in our DFT code, with a cutoff of 510 eV (around which the plane waves fade out), a 2×2 mesh of k-points shifted from Γ by 0.5 and 0.5 of a step, Gaussian smearing of 0.02 eV and a dipole correction. Structures were converged on r²SCAN+rVV10's own forces, to 0.03 eV/Å unless a doubt says otherwise, by our optimiser, in which a learned potential only chooses the next point. Each energy is then a single point with a search for lower electronic states, magnetic ones included. The values in HSE06-D3(BJ), rev-vdW-DF2, RPBE and ωB97M-V are such single points on r²SCAN+rVV10's structures, and not those methods' own minima or saddles. RPBE has no dispersion term, so can put a state that dispersion binds, as it does a large adsorbed molecule, far too high.", "search": "Each slab was relaxed by DFT from the built lattice, with no search for rebuilt forms, so a lower form may exist."}, "known_errors": ["This sort of step missed our check against measurements. Against 6 measured segregation enthalpies on Si(001) and Ge(001), r²SCAN+rVV10 was off by 0.29 eV on average (53% of their mean size), and too low in 4. On the same structures the error was 0.30 eV (53%) in HSE06-D3(BJ), 0.26 eV (47%) in rev-vdW-DF2, 0.28 eV (51%) in RPBE. Of 9 differences over 0.3 eV between those cases, r²SCAN+rVV10 had the right sign in 8, and was off by 0.39 eV (72%) on average. The references are all one laboratory's, from growth that may not have reached equilibrium, and no compound was checked.", "On our structures, mostly of non-metals, VASP's single points repeated 133 of r²SCAN+rVV10's barriers to 0.008 eV on average (1% of their mean size), and 159 reaction energies to 0.012 eV (1%). A finer k-mesh moved such values by under 0.01 eV on average (under 1%), and by 0.17 eV at most.", "Segregation energies can depend more on the k-mesh than that average, where the dopant gives a carrier. A dopant can also give its carrier to the surface's own states, and its energy then needn't have levelled off by the deep reference's layer.", "Energies are electronic ones, extrapolated to no smearing, with no zero-point, thermal or entropy terms and no spin–orbit coupling. They hold for this slab and coverage, and the slab's size wasn't varied for this case."], "values": [{"quantity": "segregation energy to the top atomic layer", "definition": "The neutral slab's energy with the As atom there, less that with it in the sixth atomic layer, so it's negative where the shallower site is favoured. There is one As atom to 161 Å² of the face, so neither state is the dilute bulk's.", "eV": {"r²SCAN+rVV10": 0.11, "HSE06-D3(BJ)": 0.06, "rev-vdW-DF2": 0.14, "RPBE": 0.13, "ωB97M-V": 0.08}, "agreement": "The slab's 4 methods with dispersion agree on the sign, and span 0.08 eV, or 73% of r²SCAN+rVV10's value. RPBE, without dispersion, has the same sign as r²SCAN+rVV10."}, {"quantity": "segregation energy to the second atomic layer", "definition": "As for the value before, at this site.", "eV": {"r²SCAN+rVV10": -0.04, "HSE06-D3(BJ)": -0.06, "rev-vdW-DF2": -0.02, "RPBE": -0.03, "ωB97M-V": -0.05}, "agreement": "The slab's 4 methods with dispersion agree on the sign, and span 0.04 eV."}, {"quantity": "segregation energy to the third atomic layer", "definition": "As for the value before, at this site.", "eV": {"r²SCAN+rVV10": 0.05, "HSE06-D3(BJ)": 0.04, "rev-vdW-DF2": 0.05, "RPBE": 0.06, "ωB97M-V": 0.05}, "agreement": "The slab's 4 methods with dispersion agree on the sign, and span 0.01 eV. RPBE, without dispersion, has the same sign as r²SCAN+rVV10."}, {"quantity": "segregation energy to the fourth atomic layer", "definition": "As for the value before, at this site.", "eV": {"r²SCAN+rVV10": 0.0, "HSE06-D3(BJ)": 0.0, "rev-vdW-DF2": 0.0, "RPBE": -0.01, "ωB97M-V": 0.0}, "agreement": "The slab's 4 methods with dispersion span 0.00 eV."}], "states": {"about": "All of these are r²SCAN+rVV10's, unless a key names another method. An atom's number is its place in the cell, and a bonded neighbour is any atom within about 1.3 times the sum of the covalent radii, which at a saddle can be a mere contact. A slab's gap and edges are those of the whole thin slab at its k-points, surface states and underside included, so they aren't the material's own. Those points omit Γ, so they can overstate even the slab's gap, and serve only to compare states. The dipole is the whole cell's, and is positive where its positive end is on top.", "each": [{"state": "As in the top atomic layer", "formula": "Al₅₄Sb₅₃AsH₁₂", "forms_relaxed_by_dft": 1, "bonded_neighbours_Å": {"As4": "Al7 2.44, Al8 2.44, Al16 2.46"}, "bader_charges_e": {"As4": -1.89}, "gap_eV": {"r²SCAN+rVV10": 1.28, "HSE06-D3(BJ)": 1.6}, "band_edges_from_the_vacuum_eV": {"r²SCAN+rVV10": {"highest_filled": -5.23, "lowest_empty": -3.95}, "HSE06-D3(BJ)": {"highest_filled": -5.38, "lowest_empty": -3.78}}, "dipole_e_Å": 0.14, "positions_Å": "As4 2.18 4.39 24.82; Al7 0.11 5.55 24.23; Al8 4.25 5.55 24.23; Al16 2.18 3.07 22.74"}, {"state": "As in the second atomic layer", "formula": "Al₅₄Sb₅₃AsH₁₂", "forms_relaxed_by_dft": 1, "bonded_neighbours_Å": {"As20": "Al8 2.45, Al32 2.51, Al22 2.52, Al23 2.52"}, "bader_charges_e": {"As20": -2.06}, "gap_eV": {"r²SCAN+rVV10": 1.3, "HSE06-D3(BJ)": 1.61}, "band_edges_from_the_vacuum_eV": {"r²SCAN+rVV10": {"highest_filled": -5.26, "lowest_empty": -3.97}, "HSE06-D3(BJ)": {"highest_filled": -5.41, "lowest_empty": -3.8}}, "dipole_e_Å": 0.12, "positions_Å": "Al8 4.35 5.78 24.10; As20 4.35 7.65 22.51; Al22 2.29 9.08 22.67; Al23 6.41 9.08 22.67; Al32 4.35 6.15 20.50"}, {"state": "As in the third atomic layer", "formula": "Al₅₄Sb₅₃AsH₁₂", "forms_relaxed_by_dft": 1, "bonded_neighbours_Å": {"As28": "Al40 2.51, Al31 2.52, Al32 2.52, Al16 2.52"}, "bader_charges_e": {"As28": -2.04}, "gap_eV": {"r²SCAN+rVV10": 1.31, "HSE06-D3(BJ)": 1.62}, "band_edges_from_the_vacuum_eV": {"r²SCAN+rVV10": {"highest_filled": -5.25, "lowest_empty": -3.94}, "HSE06-D3(BJ)": {"highest_filled": -5.4, "lowest_empty": -3.78}}, "dipole_e_Å": 0.13, "positions_Å": "Al16 2.18 3.12 22.54; As28 2.18 4.53 20.44; Al31 0.12 5.98 20.42; Al32 4.24 5.98 20.42; Al40 2.18 3.08 18.40"}, {"state": "As in the fourth atomic layer", "formula": "Al₅₄Sb₅₃AsH₁₂", "forms_relaxed_by_dft": 1, "bonded_neighbours_Å": {"As44": "Al32 2.50, Al56 2.50, Al47 2.51, Al46 2.51"}, "bader_charges_e": {"As44": -2.04}, "gap_eV": {"r²SCAN+rVV10": 1.29, "HSE06-D3(BJ)": 1.61}, "band_edges_from_the_vacuum_eV": {"r²SCAN+rVV10": {"highest_filled": -5.26, "lowest_empty": -3.96}, "HSE06-D3(BJ)": {"highest_filled": -5.41, "lowest_empty": -3.79}}, "dipole_e_Å": 0.13, "positions_Å": "Al32 4.35 6.16 20.27; As44 4.35 7.62 18.24; Al46 2.30 9.06 18.27; Al47 6.41 9.06 18.27; Al56 4.35 6.16 16.21"}, {"state": "As in the sixth atomic layer", "formula": "Al₅₄Sb₅₃AsH₁₂", "forms_relaxed_by_dft": 1, "bonded_neighbours_Å": {"As68": "Al80 2.50, Al56 2.50, Al71 2.51, Al70 2.51"}, "bader_charges_e": {"As68": -2.04}, "gap_eV": {"r²SCAN+rVV10": 1.3, "HSE06-D3(BJ)": 1.62}, "band_edges_from_the_vacuum_eV": {"r²SCAN+rVV10": {"highest_filled": -5.25, "lowest_empty": -3.95}, "HSE06-D3(BJ)": {"highest_filled": -5.4, "lowest_empty": -3.78}}, "dipole_e_Å": 0.13, "positions_Å": "Al56 4.35 6.16 15.94; As68 4.35 7.61 13.90; Al70 2.30 9.05 13.89; Al71 6.41 9.05 13.89; Al80 4.35 6.15 11.87"}]}, "run_times": ["r²SCAN+rVV10 relaxation in our DFT code, with the learned potential PET-MAD choosing the steps, 5 runs (120 atoms): 145 to 365 s each on 16 vCPUs (AMD EPYC, Intel Xeon).", "r²SCAN+rVV10 single point in our DFT code, with a search for lower electronic states, 5 runs (120 atoms): 229 to 607 s each on 16 vCPUs (AMD EPYC, AMD EPYC 9755, Intel Xeon, Intel Xeon 6975P-C).", "rev-vdW-DF2 single point in our DFT code, with a search for lower electronic states, 5 runs (120 atoms): 181 to 288 s each on 16 vCPUs (AMD EPYC 9755, Intel Xeon 6975P-C).", "RPBE single point in our DFT code, with a search for lower electronic states, 5 runs (120 atoms): 128 to 517 s each on 16 vCPUs (AMD EPYC, AMD EPYC 9755, Intel Xeon).", "HSE06-D3(BJ) single point in our DFT code, with a search for lower electronic states, 5 runs (120 atoms): 694 to 1,583 s each on 32 vCPUs (AMD EPYC, Intel Xeon).", "ωB97M-V single point in our DFT code, with a search for lower electronic states, 5 runs (120 atoms): 2,488 to 7,735 s each on 32 vCPUs (AMD EPYC, Intel Xeon)."]}